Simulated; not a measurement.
{"formula": "Cr2O3", "space_group": "R-3c", "property": "Raman spectrum", "method": {"name": "harmonic modes at Γ, from force constants by displacements in r²SCAN+U, and Raman tensors by perturbation theory in PBEsol, with Placzek's formula for a powder's areas at 532 nm and 300 K, off resonance", "program": "The DFT code, with our own scripts for the modes, their symmetries and their areas", "known_error": "In our tests on 11 magnets with a gap, ten of them with a U, half of 62 measured Raman lines were met within 1.2%, and nine in ten within 3.8%."}, "notes": ["Strongest means of largest area. Widths aren't calculated, and a narrow line may stand taller.", "At third order the DFT code takes a magnet only in a GGA without a U, whose gap is usually far too narrow, and the response may then be several times too large. So the lines' areas, the permittivity and any longitudinal frequency are unsettled, and nothing that rests on them counts as a value.", "Only a few kinds of bond are examined in naming a mode's motion, so it may also stretch others.", "Scattering by magnons is left out.", "The remaining notes are on the crystal's structure and ground state.", "In our tests on oxides, the gap in r²SCAN with a U missed measured ones by 0.5 eV on average, and was about as often too wide as too narrow.", "r²SCAN+U can choose the wrong magnetic order, or give one to a crystal that really has none."], "caution": "Some of these results are doubtful; see the notes after them.", "values": {"lines_allowed_by_symmetry": 7, "strongest_line_cm-1": null, "strongest_line_percent_of_area": null, "strongest_line_efficiency_1e-9_per_cm_per_sr": null, "total_efficiency_1e-9_per_cm_per_sr": null, "lines": [{"frequency_cm-1": 299, "symmetry": "Eg", "area_percent_of_strongest": null, "kinetic_energy_and_motion": "Cr 88%"}, {"frequency_cm-1": 299, "symmetry": "A1g", "area_percent_of_strongest": null, "kinetic_energy_and_motion": "Cr 92%"}, {"frequency_cm-1": 352, "symmetry": "Eg", "area_percent_of_strongest": null, "kinetic_energy_and_motion": "O 62%, Cr 38%"}, {"frequency_cm-1": 396, "symmetry": "Eg", "area_percent_of_strongest": null, "kinetic_energy_and_motion": "Cr 68%, O 32%"}, {"frequency_cm-1": 519, "symmetry": "Eg", "area_percent_of_strongest": null, "kinetic_energy_and_motion": "O 99%; stretches Cr–O"}, {"frequency_cm-1": 539, "symmetry": "A1g", "area_percent_of_strongest": null, "kinetic_energy_and_motion": "O 92%; stretches Cr–O"}, {"frequency_cm-1": 602, "symmetry": "Eg", "area_percent_of_strongest": null, "kinetic_energy_and_motion": "O 95%; stretches Cr–O"}], "optical_modes_by_where_symmetry_allows_them": {"Raman": "2A1g + 5Eg", "infrared": "2A2u + 4Eu", "neither Raman nor infrared": "2A1u + 3A2g"}, "mean_electronic_permittivity_in_PBEsol": null}, "structure": {"cell": {"a": 4.967, "c": 13.635}, "sites": [["Cr", "12c", 0, 0, 0.1525], ["O", "18e", 0.3057, 0, 0.25]], "relaxed_in": "r²SCAN+U (U = 1 eV on Cr)", "starting_structure": "a measured one from the Crystallography Open Database"}, "ground_state": {"method": "r²SCAN+U", "program": "dft", "energy_above_hull_meV_per_atom": 0, "magnetic_order": "antiferromagnetic"}, "notes_on_the_results": {"notes": ["This crystal's measured lines, matched by symmetry and order, are from Wu et al. (arXiv:2609.18332; at 18 K) and as quoted by Fechner et al. (arXiv:1707.03216).", "By the unsettled areas, the line of largest area, at 539 cm⁻¹ and of symmetry A1g, has an efficiency of 3702 × 10⁻⁹ per cm and steradian, and 50% of the area of all the lines. Together, they have 7395 × 10⁻⁹ per cm and steradian.", "In the vibration at 539 cm⁻¹, with the largest move of an atom taken as 0.1 Å, the first-order changes of length include −0.06 to +0.09 Å for Cr–O (1.97 to 2.02 Å long, and changing most at 2.02).", "With a least direct gap of only 1.50 eV in PBEsol, the Raman strengths are rough, and in our test a gap of 1.2 eV gave ZnO the wrong strongest line. They grow fast as a gap narrows, so any error in the gap shows in them, and a laser of 2.33 eV that is near the real gap, or above it, gives other strengths, by resonance.", "A separate calculation of its harmonic spectrum, by frozen waves, found no imaginary mode at its own wavevectors."]}, "run_times": {"this_property": ["r²SCAN+U finite-difference Γ-point phonons with their ground state (10 atoms, 98 k-points, spin-polarised): 50 s on 16 vCPUs (AMD EPYC).", "PBEsol single point, 3 runs (10 atoms, spin-polarised): from 6 s (98 k-points) to 10 s (432 k-points) on 4 vCPUs (AMD EPYC), summing to 23 s.", "PBEsol DFPT Raman tensors and χ⁽²⁾ with their ground state (10 atoms, 5×5×5 k-mesh, 6×6×6 k-mesh for the field's response in a reduced basis, spin-polarised): 5.0 min on 16 vCPUs (AMD EPYC).", "PBEsol single point with band energies, 3 runs (10 atoms, 432 k-points, spin-polarised): from 12 s (bands at 12 k-points) to 21 s (bands at 92 k-points) on 4 vCPUs (AMD EPYC), summing to 49 s.", "Together these used 99 vCPU-minutes."]}}